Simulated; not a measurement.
{"formula": "Ag3Sb4F24", "space_group": "I-43d", "property": "band gap", "method": {"name": "HSE06, without phonons or spin–orbit coupling", "program": "dft", "known_error": "In our tests HSE06 and r²SCAN disagreed on which magnets are half-metals, as on Co₂MnSi and Co₂FeSi, and we have no test of one spin's gap against measurement."}, "notes": ["HSE06 exaggerates a metal's splitting of the spins, and can make a half-metal of one that really has no such gap, or no moments.", "The calculation keeps the crystal's symmetry, so it could miss a gap that needs orbitals or charges to order, or atoms to pair.", "The remaining notes are on the crystal's structure and ground state.", "Without a U, r²SCAN can turn an insulating oxide or halide with moments into a metal.", "r²SCAN can give a metal moments that are too large, or that the real one lacks, and can choose the wrong order."], "caution": "The crystal's structure or ground state is in some doubt; see the notes after the results.", "structure": {"cell": {"a": 12.349}, "sites": [["Ag", "12a", 0.375, 0, 0.25], ["Sb", "16c", 0.0621, 0.0621, 0.0621], ["F", "48e", 0.0144, 0.4341, 0.3965], ["F", "48e", 0.0125, 0.1348, 0.1865]], "relaxed_in": "r²SCAN", "starting_structure": "a calculated one from the Materials Project"}, "values": {"band_gap_eV": 0.0, "gap_of_one_spin_eV": 4.82, "sizes_of_the_largest_moments_within_atomic_spheres_μB": {"Ag": 0.26}}, "ground_state": {"method": "r²SCAN", "program": "dft", "energy_above_hull_meV_per_atom": 0, "band_gap_eV": 0.0, "band_gap_with_spin_orbit_eV": 0.0, "magnetic_order": "ferromagnetic"}, "notes_on_the_results": {"notes": ["The bands touch, cross or nearly do, so any gap is under 0.05 eV.", "The band edges aren't followed once the gap has closed, so how far the bands overlap or have crossed is unknown.", "It is a half-metal in HSE06: the majority spin has a gap of 4.82 eV, with the Fermi level about 1.3 eV above the gap's lower edge.", "In r²SCAN it is a half-metal too.", "The remaining notes are on the crystal's structure and ground state.", "The Ag ions lie on a symmetry axis and, by a rough count from the net moment, may have their d level partly filled. Uniform strains that split it led to no clearly lower state, but no run started from a Jahn–Teller distortion that alternates from ion to ion. So r²SCAN could have missed a gap that needs such a distortion, or an order of the orbitals or charges.", "The ground state's Fermi level lies about 0.3 eV above a gap of about 0.4 eV, with 4 electrons between them for every 62 atoms, and less than 0.1 eV below a gap of about 2.7 eV, with 2 holes between them for every 62 atoms. A functional without exact exchange, or a high symmetry, can spread out a carrier that the real crystal traps."]}, "run_times": {"this_property": ["HSE06 single point with band energies, 2 runs (62 atoms, 2×2×2 k-mesh, bands at 2 k-points, spin-polarised): 8.3 to 8.7 min each on 32 vCPUs (AMD EPYC).", "PBEsol+U single point, 2 runs (62 atoms, 2×2×2 k-mesh, spin-polarised): 22 to 38 s each on 4 vCPUs (AMD EPYC).", "PBEsol+U search for the lowest filling of the orbitals (62 atoms, 2×2×2 k-mesh, spin-polarised, light settings): 93 s on 4 vCPUs (AMD EPYC).", "Together these used 9.2 vCPU-hours."]}}